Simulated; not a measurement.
{"material": "amorphous C₆₃B₂₀N₁₇ at 2.877 g/cm³", "nominal_atomic_percent": {"B": 20.0, "C": 63.0, "N": 17.0}, "how_its_cells_were_made": "Learned potentials (NEPs) cooled 6 melts of about 99 atoms (starting temperature 5000 to 5300 K) at 43 to 180 K/ps, at the stated density. Of several coolings of each, the amorphous one of lowest energy was annealed by the learned potential PET-MAD. The amorphous ones were 3 from NEP89. VASP, in r²SCAN+rVV10 without spin, then relaxed each glass's atoms at 0 K. Springs hindered gas molecules from forming while it was hot. The density is an input. So fast a quench leaves far more dangling bonds than a real film has, and the composition may really crystallise or unmix.", "cell": "Number 3 of 3. One cell's values scatter about the glass's.", "atoms_in_the_cell": {"B": 21, "C": 64, "N": 17}, "structure": {"method": "A learned potential's quench, last relaxed in r²SCAN+rVV10 by our DFT code.", "cubic_cell_side_angstrom": 8.93, "positions_angstrom": {"B": [[5.49, 3.07, 3.55], [4.82, 3.27, 5.75], [5.04, 7.97, 3.07], [4.73, 1.35, 1.71], [8.86, 3.83, 4.49], [2.49, 7.79, 1.63], [6.54, 5.15, 4.77], [0.21, 7.69, 0.63], [5.81, 5.51, 7.16], [3.85, 4.86, 4.04], [7.51, 2.14, 7.99], [7.89, 0.22, 5.1], [2.8, 2.77, 2.97], [8.77, 8.59, 7.3], [4.43, 1.43, 3.86], [6.7, 7.53, 8.49], [8.31, 6.4, 6.35], [4.13, 5.5, 7.4], [2.86, 2.23, 7.2], [2.88, 7.0, 4.07], [4.65, 4.01, 1.76]], "C": [[8.79, 5.5, 7.49], [1.17, 6.81, 1.58], [5.27, 1.65, 5.42], [3.25, 6.17, 6.27], [6.71, 0.8, 2.91], [0.38, 7.03, 2.94], [7.46, 8.65, 3.68], [7.15, 3.46, 6.25], [6.16, 2.17, 8.54], [0.39, 1.96, 6.19], [6.01, 1.2, 0.67], [0.3, 0.4, 5.99], [0.93, 2.56, 8.52], [2.06, 4.71, 8.87], [2.59, 8.6, 6.93], [1.02, 4.4, 2.19], [7.24, 3.98, 1.49], [1.44, 5.34, 1.29], [1.46, 8.38, 5.82], [6.77, 2.28, 3.21], [4.36, 2.65, 2.52], [4.91, 6.68, 0.88], [3.68, 0.96, 0.5], [3.27, 2.42, 8.81], [4.45, 0.63, 6.06], [2.67, 8.82, 0.56], [7.78, 2.17, 6.52], [6.04, 4.64, 1.54], [0.6, 1.77, 2.12], [6.02, 7.58, 5.49], [7.92, 5.14, 8.46], [7.46, 2.83, 2.22], [8.06, 4.05, 0.39], [0.77, 0.64, 2.85], [8.53, 2.64, 0.08], [1.28, 5.28, 7.58], [1.57, 2.97, 1.94], [4.24, 3.61, 0.05], [5.44, 3.22, 8.17], [6.77, 1.19, 5.72], [4.97, 0.29, 0.25], [8.62, 8.37, 2.75], [8.28, 1.91, 1.41], [4.69, 8.13, 5.99], [4.07, 6.34, 1.98], [6.87, 8.64, 6.13], [1.98, 3.06, 0.43], [1.3, 7.0, 4.14], [2.32, 3.33, 5.18], [8.36, 5.94, 3.25], [1.82, 5.95, 6.51], [1.96, 0.5, 3.66], [6.76, 5.97, 8.57], [5.89, 3.88, 6.9], [5.89, 5.7, 0.7], [3.61, 7.56, 6.58], [8.06, 8.39, 1.34], [6.43, 7.48, 3.87], [7.27, 0.72, 1.4], [2.05, 8.27, 4.47], [5.34, 7.87, 0.25], [2.0, 8.53, 8.3], [0.86, 6.81, 5.66], [0.94, 2.93, 5.18]], "N": [[2.76, 3.86, 4.03], [1.29, 2.2, 7.34], [3.28, 3.22, 6.14], [3.67, 6.08, 4.86], [6.56, 6.23, 5.97], [5.23, 0.45, 2.91], [3.96, 5.16, 2.47], [0.11, 4.7, 3.29], [5.24, 4.21, 4.46], [3.6, 7.44, 2.75], [0.73, 8.12, 8.3], [7.41, 8.26, 7.41], [7.57, 4.12, 5.18], [3.5, 4.78, 8.49], [3.29, 0.88, 6.65], [2.9, 1.41, 3.68], [7.11, 6.12, 3.7]]}}, "density": {"method": "It's an input.", "g_per_cm3": 2.88}, "pressure": {"method": "The static pressure at that density, in r²SCAN+rVV10 by our DFT code.", "known_error": "It was within 1.5 GPa of VASP's in 19 films. It depends on the quench, and isn't a prediction of a deposited film's stress.", "gpa": 7.0}, "thermal_conductivity": {"method": "Calculated by the harmonic theory of Allen and Feldman, in r²SCAN+rVV10 without spin, by our plane-wave PAW DFT code. That relaxed the cell's atoms again at its volume, to 0.003 eV/Å, and found its force constants by perturbation theory, at 500 eV and the k-point (¼, ¼, ¼). They were interpolated to 4×4×4 wavevectors. The long-ranged forces of the Born charges are left out in this cell, where the filled and empty levels at that k-point, which may be a defect's, lie within 0.5 eV, and the levels there are smeared by 0.05 eV. A mode's diffusivity sums its couplings to the others by the heat flux, and we gave that sum's delta function a Gaussian's standard deviation of 2.7 meV, which is four spacings of the lower half of the modes. The modes have Bose–Einstein statistics, and the structure is frozen at every temperature. Anharmonicity, the long free paths of sound waves, any electrons' heat and a film's interfaces are left out.", "known_error": "It failed its check, and can read far too low. For 17 films of silicon nitride, silicon and carbon at room temperature, it gave a median 0.7 of the measured value, and 0.4 to 1.0 for eight in ten. It told them apart no better than one constant does. Hydrogenated silicon came out at a third of the measured value, and a bulk diamond-like carbon at under a tenth. Three carbon films read 0.8 to 1.5 at room temperature, and 0.4 to 0.9 at 100 K.", "cautions": ["Some of these results are doubtful; see the notes after them."], "at_300_k_w_per_m_k": 2.01, "along_x_y_and_z_at_300_k_w_per_m_k": [2.33, 1.95, 1.77], "by_temperature_w_per_m_k": {"100 K": 0.46, "150 K": 0.881, "200 K": 1.31, "250 K": 1.69, "300 K": 2.01, "400 K": 2.49, "500 K": 2.81, "600 K": 3.01}, "notes_on_the_results": {"cautions": ["In this cell, halving or doubling the Gaussian changes the value at 300 K by 10%.", "In this cell, halving or doubling the Gaussian changes the value at 100 K by 33%."]}}, "notes_on_the_results": {"remarks": ["3 of the 6 melts ended with crystallites or stacked layers, and are left out."]}, "run_times": ["r²SCAN+rVV10 relaxation, perturbation theory and Allen–Feldman sums in our DFT code (102 atoms): 333 s on 16 vCPUs (AMD EPYC)."]}